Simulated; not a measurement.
{"formula": "Ho2NiB4O10", "space_group": "P2_1/c", "property": "orbital make-up of the electronic states", "method": {"name": "r²SCAN+U (U = 2.4 eV on Ni), with Löwdin's projections of the states", "program": "our DFT code", "known_error": "In our tests on eleven compounds of Cr to Ni, VASP's U, which acts on other orbitals than our DFT code's, gave the d states 1 to 9 points more of the valence edge, in one made the lowest empty state another band's, and moved the d states' centre up by up to 0.4 eV and the anion's p down by up to 0.6 in the five where those were compared, while another choice of orbitals often changes a share by 10 to 60% of itself."}, "notes": ["Our DFT code projects the states on free atoms' orbitals, made orthogonal by Löwdin's method, and our own script averages over energy, so counts and shares are approximate.", "A shell's centre is the mean energy of the middle 80% of its filled states, over all its element's atoms, and its marks are the means around their 10% and 90% points. Its count includes its share of the bonds, so a formally empty shell has one too.", "What a shell has below the lowest energy that is counted, as in the 2s bands of N, O and F, is left out, so its count can be short.", "Energies are from the valence-band top, and states are counted down to −12 eV. A shell may have gaps between its marks, so its centre is a mean and needn't be a level. Weight in a distant band can pull a mark far out, and the centre too.", "The U lowers the filled states of the shell that it acts on and raises the empty ones, so these figures depend on its size.", "The shares of the highest filled and the lowest empty state are means over any states that are degenerate with them. Those within 0.3 eV can differ, since a flatter band nearby can outweigh that state.", "The rest of the states lies in shells that aren't named, such as most elements' outer s, or in no orbital, as between the atoms. Most metals' empty p shells aren't projected on, so their neighbours' counts and shares take in part of that weight.", "The d shell of Ho is wide enough to take in part of the neighbours' states, so its weight in the filled states can be too high.", "The remaining notes are on the crystal's structure and ground state.", "Ho is calculated as trivalent, with its 4f electrons held in the core, so their moment and levels are left out. Its PAW file is pslibrary's, regenerated with an added f projector that was set by agreement with VASP.", "In our tests on oxides of divalent Mn or Ni, the gap in r²SCAN with a U was mostly too narrow, by up to 1.8 eV.", "r²SCAN+U can choose the wrong magnetic order, or give one to a crystal that really has none."], "caution": "The crystal's structure or ground state is in some doubt; see the notes after the results.", "structure": {"cell": {"a": 4.499, "b": 7.205, "c": 9.343, "beta": 91.28}, "sites": [["Ho", "4e", 0.0039, 0.1014, 0.6654], ["Ni", "2a", 0, 0, 0], ["B", "4e", 0.4633, 0.0961, 0.161], ["B", "4e", 0.472, 0.7349, 0.0849], ["O", "4e", 0.2231, 0.5965, 0.3334], ["O", "4e", 0.2502, 0.6079, 0.0392], ["O", "4e", 0.3217, 0.5925, 0.6427], ["O", "4e", 0.3259, 0.1702, 0.295], ["O", "4e", 0.3319, 0.2068, 0.0373]], "relaxed_in": "r²SCAN+U (U = 2.4 eV on Ni)", "starting_structure": "a measured one from the Crystallography Open Database"}, "values": {"filled_shells": {"Ho 5d": {"electrons_per_atom": 1.2, "centre_eV": -3.48, "lower_mark_eV": -6.6, "upper_mark_eV": -1.3}, "Ni 3d": {"electrons_per_atom": 8.2, "centre_eV": -2.62, "lower_mark_eV": -5.4, "upper_mark_eV": -0.9}, "B 2p": {"electrons_per_atom": 1.0, "centre_eV": -5.85, "lower_mark_eV": -8.2, "upper_mark_eV": -3.3}, "O 2p": {"electrons_per_atom": 4.9, "centre_eV": -3.53, "lower_mark_eV": -7.2, "upper_mark_eV": -0.9}}, "shares_within_0.3_eV_of_the_valence_band_top_percent": {"O 2p": 73, "Ni 3d": 23, "Ho 5d": 1, "B 2p": 1, "the rest": 2}, "shares_within_0.3_eV_of_the_conduction_band_bottom_percent": {"Ni 3d": 84, "O 2p": 11, "Ho 5d": 1, "B 2p": 1, "the rest": 3}, "shares_of_the_highest_filled_state_percent": {"O 2p": 79, "Ni 3d": 18, "Ho 5d": 1, "the rest": 2}, "shares_of_the_lowest_empty_state_percent": {"Ni 3d": 84, "O 2p": 11, "Ho 5d": 3, "B 2p": 1, "the rest": 2}, "other_spins_edge_below_the_valence_band_top_eV": 0.4, "other_spins_edge_above_the_conduction_band_bottom_eV": 1.49, "top_and_bottom_have_opposite_spins": true}, "ground_state": {"method": "r²SCAN+U", "program": "our DFT code", "energy_above_hull_meV_per_atom": 0, "magnetic_order_without_4f_moments": "ferromagnetic", "kind_of_order_is_decided_in_this_method": false}, "notes_on_the_results": {"notes": ["The remaining notes are on the crystal's structure and ground state.", "The magnetic order is undecided, since the lowest states are too close to rank with confidence.", "The gap depends on the order: in r²SCAN+U and on the same k-points, another state, with opposed spins and no net moment, has a gap that is 0.09 eV wider."]}, "run_times": {"this_property": ["Our DFT code, r²SCAN+U single point with density of states (34 atoms, 72 k-points, 624-point k-mesh for the density of states, spin-polarised): 2.4 min on 16 vCPUs (AMD EPYC)."]}}